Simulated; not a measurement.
{"formula": "Ca2As", "space_group": "I4/mmm", "property": "Bader charges", "method": {"name": "r²SCAN+rVV10, with Bader's analysis of the density", "program": "our DFT code", "known_error": "In our tests on over 100 crystals, our DFT code's and VASP's mean charges of an element differed by 0.01 e in the median, and by about 0.3 e at most, in perchlorates, where our DFT code's match a calculation with all the electrons."}, "notes": ["Sites are numbered by element in the order of the structure's list, and are given only where an element's atoms differ by 0.05 e or more.", "A Bader charge is not an oxidation state: in a salt it's usually smaller, and in an alloy it also counts how the atoms share the space.", "Our own script averages the atoms' charges, and gives any maximum of the density on a bond between two like atoms of a non-metal or metalloid to those atoms.", "Electrons between the atoms, as in an electride, count as an atom's unless the density has a maximum there."], "structure": {"cell": {"a": 4.529, "c": 15.754}, "sites": [["Ca", "4c", 0, 0.5, 0], ["Ca", "4e", 0, 0, 0.179], ["As", "4e", 0, 0, 0.3656]], "relaxed_in": "r²SCAN+rVV10", "starting_structure": "a calculated one from the Materials Project"}, "values": {"mean_charges_e": {"Ca": 1.28, "As": -2.15}, "charges_of_unlike_sites_e": {"Ca1": 1.18, "Ca2": 1.38}, "mean_basin_volumes_Å3": {"Ca": 15.9, "As": 44.5}, "electrons_outside_the_atoms_per_formula_unit": 0.41}, "ground_state": {"method": "r²SCAN+rVV10", "program": "our DFT code", "energy_above_hull_meV_per_atom": 47, "magnetic_order": "none"}, "notes_on_the_results": {"notes": ["The density has maxima away from the nuclei, whose 0.41 electrons per formula unit belong to no atom.", "The basins leave out 5% of the cell, where the density is under 0.001 electrons per bohr³ or belongs to no atom."]}, "run_times": {"this_property": ["Our DFT code, r²SCAN+rVV10 single point with Bader charges (6 atoms, 512 k-points): 13 s on 4 vCPUs (AMD EPYC)."]}}